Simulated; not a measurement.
{"formula": "KCr3F9", "space_group": "Amm2", "property": "Bader charges", "method": {"name": "r²SCAN+U (U = 1 eV on Cr), with Bader's analysis of the density", "program": "our DFT code", "known_error": "In our tests on over 100 crystals, our DFT code's and VASP's mean charges of an element differed by 0.01 e in the median, and by about 0.3 e at most, in perchlorates, where our DFT code's match a calculation with all the electrons."}, "notes": ["A Bader charge is not an oxidation state: in a salt it's usually smaller, and in an alloy it also counts how the atoms share the space.", "Our own script averages the atoms' charges, and gives any maximum of the density on a bond between two like atoms of a non-metal or metalloid to those atoms.", "Electrons between the atoms, as in an electride, count as an atom's unless the density has a maximum there.", "The remaining notes are on the crystal's structure and ground state.", "r²SCAN+U can choose the wrong magnetic order, or give one to a crystal that really has none."], "caution": "The crystal's structure or ground state is in some doubt; see the notes after the results.", "structure": {"cell": {"a": 3.941, "b": 7.395, "c": 12.839}, "sites": [["K", "2a", 0, 0, 0], ["Cr", "2b", 0.5, 0, 0.4499], ["Cr", "4e", 0.5, 0.2488, 0.7008], ["F", "2a", 0, 0, 0.4518], ["F", "2b", 0.5, 0, 0.152], ["F", "2b", 0.5, 0, 0.7454], ["F", "4d", 0, 0.2434, 0.1954], ["F", "4e", 0.5, 0.1936, 0.3481], ["F", "4e", 0.5, 0.1979, 0.5512]], "relaxed_in": "r²SCAN+U (U = 1 eV on Cr)", "starting_structure": "a calculated one from the Alexandria database"}, "values": {"mean_charges_e": {"K": 0.94, "Cr": 1.95, "F": -0.76}, "mean_basin_volumes_Å3": {"K": 22.6, "Cr": 8.1, "F": 15.1}}, "ground_state": {"method": "r²SCAN+U", "program": "our DFT code", "energy_above_hull_meV_per_atom": 13, "magnetic_order": "ferromagnetic"}, "notes_on_the_results": {"notes": ["The basins leave out 2% of the cell, where the density is under 0.001 electrons per bohr³.", "The remaining notes are on the crystal's structure and ground state.", "The crystal's relaxation began in space group P6/mmm with 13 atoms in the primitive cell, and didn't keep that symmetry.", "The lowest calculated mixture of competing phases rests on the fitted energy of Cr, with which that metal's compounds are usually off by 0.1 eV for each of its atoms, and seldom by over 0.3. Alloys and other metal-rich compounds of Cr are left out in r²SCAN+U, and one of them might lower the mixture.", "The ground state's Fermi level lies about 0.7 eV above a gap of about 1.5 eV, with 1 electron between them for every 13 atoms.", "The crystal comes out as a metal with its U, which suits insulators: a U favours moments, and an order of charges or orbitals that would open a gap can be missed."]}, "run_times": {"this_property": ["Our DFT code, r²SCAN+U single point with Bader charges (26 atoms, 312 k-points, spin-polarised): 99 s on 16 vCPUs (AMD EPYC)."]}}